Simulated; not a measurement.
{"formula": "Na(H3PO4)(HSO4)", "space_group": "P2_1", "property": "band gap under pressure", "method": {"name": "r²SCAN+rVV10, from cells of slightly less and more volume with the shape and atoms relaxed, at 0 K", "program": "dft", "known_error": "In our tests of r²SCAN on nine mostly stiff crystals without moments, the gap's dE/d ln V was on average 1.0 eV from the measured one and its dE/dP 7 meV per GPa, though a soft crystal's error per GPa can be many times that."}, "notes": ["Its molecules, chains or layers are only weakly bound to one another, so the modulus, and any slope per GPa, is rough.", "The remaining notes are on the crystal's structure and ground state.", "The gap in r²SCAN+rVV10 is typically 20 to 30% too narrow, by our tests."], "structure": {"cell": {"a": 5.416, "b": 6.71, "c": 8.483, "beta": 96.43}, "sites": [["Na", "2a", 0.0133, 0, 0.4461], ["H", "2a", 0.0884, 0.6398, 0.927], ["H", "2a", 0.1552, 0.5504, 0.2476], ["H", "2a", 0.4325, 0.0427, 0.868], ["H", "2a", 0.4556, 0.516, 0.7761], ["P", "2a", 0.1235, 0.251, 0.8803], ["S", "2a", 0.4588, 0.2676, 0.3613], ["O", "2a", 0.0105, 0.6374, 0.2664], ["O", "2a", 0.0466, 0.7643, 0.9853], ["O", "2a", 0.1799, 0.4596, 0.8286], ["O", "2a", 0.2862, 0.2766, 0.4802], ["O", "2a", 0.2798, 0.7684, 0.5791], ["O", "2a", 0.3622, 0.1361, 0.9429], ["O", "2a", 0.3999, 0.0609, 0.2801], ["O", "2a", 0.3999, 0.4234, 0.2396]], "relaxed_in": "r²SCAN+rVV10", "starting_structure": "a calculated one from the Materials Project"}, "values": {"gap_slope_with_pressure_meV_per_GPa": 122, "gap_slope_with_log_volume_eV": -3.56, "least_direct_gap_slope_with_log_volume_eV": -3.53, "hydrostatic_bulk_modulus_GPa": 29.1}, "ground_state": {"method": "r²SCAN+rVV10", "program": "dft", "energy_above_hull_meV_per_atom": 0, "band_gap_eV": 6.53, "magnetic_order": "none"}, "notes_on_the_results": {"notes": ["With 2% less and more volume (steps of 0.02 in ln V), and the shape and atoms relaxed, the pressure changes by +0.62 and −0.54 GPa, which is a bulk modulus of 29.1 GPa. Each 1% of volume changes a by 0.27%, b by 0.26% and c by 0.45%, and the angles too.", "The r²SCAN+rVV10 gap changes by +72 meV when squeezed and by −70 meV when stretched, so dE/d ln V is −3.56 eV and dE/dP is 122.4 meV per GPa.", "The least direct gap changes by +71 meV when squeezed and by −70 meV when stretched, so its dE/d ln V is −3.53 eV and its dE/dP is 121.3 meV per GPa."]}, "run_times": {"this_property": ["r²SCAN+rVV10 relaxation in a fixed cell, 9 runs (30 atoms, 126 k-points): from 19 s (1 step) to 85 s (8 steps) on 16 vCPUs (AMD EPYC), summing to 6.9 min.", "r²SCAN+rVV10 single point with band energies, 3 runs (30 atoms, 36 k-points, bands at 56 k-points): 17 to 18 s each on 16 vCPUs (AMD EPYC), summing to 52 s.", "Together these used 2.1 vCPU-hours."]}}